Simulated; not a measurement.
{"formula": "LiInMo3O8", "space_group": "P3m1", "property": "point defect", "of": {"defect": "O vacancy", "site": ["O", "3d", 0.1587, 0.8413, 0.7795]}, "method": {"name": "r²SCAN supercell at one k-point, searched from several starting structures in PBEsol, corrected for its size, and set against HSE06's band edges", "program": "VASP 6.6.1, with our DFT code for the band edges and the permittivity, our DFT code for the search for higher spins, and pydefect 0.10.1 for the correction", "known_error": "Seven anion vacancies' levels were 0.6 eV from measured ones on average; formation energies were 0.5 eV off for Schottky and Frenkel pairs, nearly all in halides, and a like calculation of neutral oxygen vacancies was 0.8 eV off."}, "notes": ["O₂ is taken as no richer than at 1000 K and 1 bar, and all else is at 0 K.", "The remaining notes are on the crystal's structure and ground state.", "The gap in r²SCAN is typically 20 to 30% too narrow, by our tests."], "caution": "Some of these results are doubtful; see the notes after them.", "structure": {"cell": {"a": 5.737, "c": 5.02}, "sites": [["Li", "1a", 0, 0, 0], ["In", "1b", "1/3", "2/3", 0.0331], ["Mo", "3d", 0.813, 0.187, 0.555], ["O", "1a", 0, 0, 0.3604], ["O", "1c", "2/3", "1/3", 0.8352], ["O", "3d", 0.1587, 0.8413, 0.7795], ["O", "3d", 0.5007, 0.4993, 0.3174]], "relaxed_in": "r²SCAN", "starting_structure": "a calculated one from the Materials Project"}, "values": {"host_band_gap_eV": 2.68, "stable_charges": [2, 1, 0, -1, -2], "transition_levels": [{"charges": "+2/+1", "above_valence_band_eV": 1.0, "below_conduction_band_eV": 1.68}, {"charges": "+1/0", "above_valence_band_eV": 1.07, "below_conduction_band_eV": 1.61}, {"charges": "0/-1", "above_valence_band_eV": 2.12, "below_conduction_band_eV": 0.56}, {"charges": "-1/-2", "above_valence_band_eV": 2.55, "below_conduction_band_eV": 0.13}], "formation_energy_with_fermi_level_at_valence_band_top_eV": {"+2": -0.01, "+1": 0.99, "0": 2.06, "-1": 4.18, "-2": 6.73}, "formation_energy_with_fermi_level_in_mid_gap_eV": 2.06, "growth_for_these_energies": {"favours_the_defect": "most", "chemical_potentials_from_elements_at_0_K_eV": {"O": -3.19}, "in_equilibrium_with": ["solid MoIn₄ from Alexandria", "solid Li₁₁Mo₁₂O₂₄ from the Materials Project", "solid LiMo₈O₁₀ from the Materials Project"]}, "opposite_growth": {"chemical_potentials_from_elements_at_0_K_eV": {"O": -2.11}, "in_equilibrium_with": ["solid Mo₄O₁₁ from OQMD", "solid LiInMo₂O₈ from the Materials Project"], "adds_to_formation_energy_eV": 1.08}, "unpaired_electrons": {"+2": 0, "+1": 1, "0": 0, "-1": 1, "-2": 2}, "capture_of_a_carrier": {"charge_before": 1, "captures": "electron", "zero_phonon_line_eV": 1.62, "relaxation_energy_eV": null, "mean_phonon_energy_meV": null, "huang_rhys_factor": null, "classical_barrier_to_nonradiative_capture_eV": null, "emission_peak_if_radiative_eV": null, "emission_width_at_300_K_eV": null}}, "ground_state": {"method": "r²SCAN", "program": "our DFT code", "energy_above_hull_meV_per_atom": 0, "magnetic_order": "none"}, "notes_on_the_results": {"notes": ["Charges from +2 to −2 were calculated, in a supercell of 78 atoms whose images lie 9.9 Å apart. There, at one mean-value k-point, away from Γ, VASP relaxed twelve defect structures with PBEsol, and then, with r²SCAN, the best at each charge that the defect held. A relaxation stops, often at its first step in the second functional, once it is predicted to gain under 4 meV more in the first or 8 meV in the second, and that gain is counted. One that runs out of steps may have up to 50 meV left. The size correction (after Kumagai and Oba) uses a static permittivity of 8.5 to 16.1 by axis. Of three sites it is on the one that is lowest at a charge of +2, by 0.47 and 0.50 eV in PBEsol. Its other charges were started only there, and on another site its levels may differ. Of the four sites that O has, only three were calculated.", "Aligned by the mean electrostatic potential, HSE06's valence-band top lies 0.56 eV below r²SCAN's, and its conduction-band bottom 0.39 eV above r²SCAN's, whose gap is 1.73 eV with the supercell's settings. Unless it is said below, a deep level stays put while those edges move, so its depth changes by that edge's shift.", "At a charge of +2, one Li atom nearby moves 1.0 Å away from the site, and then has 3 O at 1.82 to 1.91 Å. At a charge of +1, with one unpaired electron and 51% of the atoms' spin on two Mo and one In, its nearest Li (at first 1.93 Å away) moves about 0.15 Å outwards, its 2 nearest Mo (at first 2.07 Å away) move about 0.1 Å outwards, and its nearest In (at first 2.15 Å away) moves by under 0.05 Å on average. At a charge of 0, its nearest Li (at first 1.93 Å away) moves about 0.1 Å outwards, its 2 nearest Mo (at first 2.07 Å away) move by under 0.05 Å on average, and its nearest In (at first 2.15 Å away) moves about 0.5 Å inwards. At a charge of −1, with one unpaired electron and 65% of the atoms' spin on two Mo, its nearest Li (at first 1.93 Å away) moves about 0.15 Å outwards, its 2 nearest Mo (at first 2.07 Å away) move by under 0.05 Å on average, and its nearest In (at first 2.15 Å away) moves about 0.55 Å inwards. At a charge of −2, with two unpaired electrons and 70% of the atoms' spin on two Mo, its nearest Li (at first 1.93 Å away) moves about 0.15 Å outwards, its 2 nearest Mo (at first 2.07 Å away) move about 0.05 Å inwards, and its nearest In (at first 2.15 Å away) moves about 0.65 Å inwards.", "Where a closed shell's last filled and first empty orbitals lay close in energy and were at least partly localised, our DFT code relaxed it in r²SCAN both without spin and as a triplet. For the charge of −2, where they lay 0.09 eV apart, the triplet was then relaxed in VASP too, and there it lies 0.17 eV lower than the closed shell, and so takes its place. No state with opposed spins and no net moment was sought.", "At a charge of +1 the defect can capture an electron from the conduction-band bottom, which frees 1.62 eV. The energy that the atoms then give to phonons is uncertain, since before they move the captured carrier may lie partly in a band, so it isn't given, and nor is what follows from it. Any error in HSE06's gap passes into these energies. The electron is taken from its band's edge, though by this method it first traps itself in this crystal, by 0.31 eV, which would lower the zero-phonon line by as much.", "That near the conduction-band bottom, and at so high a charge, (−1/−2) may not lie in the gap at all, given the error of the correction for the cell's size.", "The level (−1/−2) lies inside r²SCAN's own conduction band, and would leave the gap if it moved with that edge to HSE06's. By this method, the last electron at a charge of −2 is bound hardly more deeply, if at all, than one that traps itself in the perfect crystal, which gains 0.31 eV with its self-interaction avoided. So it may belong or pass to the host, and that charge may not be stable. The charge +1 is stable by only 0.03 eV, which is within this method's error, so it may not be stable at all. Each charge's spin was chosen at a k-point that splits degenerate levels, and in PBEsol unless another came close there or a triplet was run as above, so a higher one may be the true one. Only the nearest neighbours are listed, so longer bonds may be left out. In such a compound of Mo, HSE06's gap may be too wide as well as too narrow, and the levels' depths err with it. The edges' error also passes into the formation energies of charged states, and of those with a shallow or localised carrier."]}, "run_times": {"this_property": ["Our DFT code, r²SCAN single point (13 atoms, 80 k-points): 7 s on 4 vCPUs (Intel Xeon).", "Our DFT code, HSE06 single point with band energies (13 atoms, 80 k-points, bands at 2 k-points): 38 s on 16 vCPUs (Intel Xeon).", "Our DFT code, r²SCAN single point with band energies (13 atoms, 150 k-points, bands at 4 k-points): 11 s on 4 vCPUs (Intel Xeon).", "Our DFT code, r²SCAN DFPT Γ-point phonons, permittivity and Born charges with their ground state (13 atoms, 150 k-points, further k-points of its own for the field's response): 49 s on 16 vCPUs (Intel Xeon).", "pydefect, finite-size charge corrections, 17 runs: 2 to 3 s each on 4 vCPUs, summing to 42 s.", "Our DFT code, r²SCAN relaxation of a supercell's atoms, to compare its spins, 2 runs (77 atoms, 1 k-point, 3 steps): 2.8 min and 6.6 min (spin-polarised) on 4 vCPUs (Intel Xeon).", "Its runs, timed or not, include those on the perfect crystal, and any on an element, but not those behind its hull of competing phases."]}}